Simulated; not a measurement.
{"series": "On surfaces of ZnF₂, a metal atom takes 1 acac in exchange for the surface's halide", "what_changes": "the face or the site", "about": "These values are gathered from the members' own records, and the series may have further members that aren't given here. A pair of members is compared in the methods that have both. The methods disagree on it if two put it in opposite orders, each by more than any stated margin, and it's otherwise too close to tell if one is within that margin. Signs are counted likewise. A percentage is null where the mean size is within the margin. Agreement between methods doesn't show that they're right.", "quantities": [{"quantity": "the energy to take up the last ligand from its acid, in eV", "methods_and_checks": ["A model of a step in thermal atomic layer etching. Materials and reagents are varied systematically, so this pair needn't be a known or workable etch. Each value is the energy of its equation's right side less the left, so a large positive one is a very unfavourable step. What isn't in square brackets is a gas. Each gas is the one written molecule, though some would condense or form dimers, as those of Al and Ga do strongly. Plane-wave PAW DFT, with no zero-point terms. Learned potentials proposed the structures, r²SCAN+rVV10 converged them, and any other method is a single point on those. RPBE has no dispersion term, so can put a state that dispersion binds, as it does a large adsorbed molecule, far too high. This sort missed our check against the temperatures at which chlorosilanes and TiCl₄ begin to etch fluoride powders, which tests only an order. Over 17 cases, the energy of an atom's whole removal from one flat face in r²SCAN+rVV10 put 28 of 38 like pairs (74%) in the measured order, where the mark was 75% and chance gives 50%. Those cases rest on seven slabs, and no other ligand or sort of surface was tested. With two or more ligands on the atom, one search alone can miss a far lower form. "], "members": [{"member": "ZnF₂(101)", "note": "[surface] + Hacac → [Zn with 1 acac] + HF. acac is acetylacetonate.", "r²SCAN+rVV10": -0.51, "HSE06-D3(BJ)": -0.48, "rev-vdW-DF2": -0.38, "RPBE": 0.29, "ωB97M-V": -0.51}, {"member": "ZnF₂(110)", "note": "[surface] + Hacac → [Zn with 1 acac] + HF. acac is acetylacetonate.", "r²SCAN+rVV10": -0.44, "HSE06-D3(BJ)": -0.43, "rev-vdW-DF2": -0.25, "RPBE": 0.48, "ωB97M-V": -0.49}, {"member": "ZnF₂(110) with one added ZnF₂ unit", "note": "[surface] + Hacac → [Zn with 1 acac] + HF. acac is acetylacetonate.", "r²SCAN+rVV10": -0.94, "HSE06-D3(BJ)": -0.96, "rev-vdW-DF2": -0.84, "RPBE": -0.33, "ωB97M-V": -0.98}], "agreement": {"margin": 0.03, "all methods but RPBE": {"on_each_member's_sign": {"agree": 3, "disagree": 0}, "on_each_pair's_order": {"agree": 2, "disagree": 0, "too_close_to_tell": 1}}, "all methods": {"on_each_member's_sign": {"agree": 1, "disagree": 2}, "on_each_pair's_order": {"agree": 2, "disagree": 0, "too_close_to_tell": 1}}, "HSE06-D3(BJ) against r²SCAN+rVV10": {"on_each_member's_sign": {"agree": 3, "disagree": 0}, "on_each_pair's_order": {"agree": 3, "disagree": 0}, "mean_difference": 0.00667, "mean_absolute_difference_as_percent_of_the_mean_size": 3.2, "mean_absolute_difference_in_changes_between_members_as_percent_of_their_mean_size": 10.0}, "rev-vdW-DF2 against r²SCAN+rVV10": {"on_each_member's_sign": {"agree": 3, "disagree": 0}, "on_each_pair's_order": {"agree": 3, "disagree": 0}, "mean_difference": 0.14, "mean_absolute_difference_as_percent_of_the_mean_size": 22.2, "mean_absolute_difference_in_changes_between_members_as_percent_of_their_mean_size": 18.0}, "ωB97M-V against r²SCAN+rVV10": {"on_each_member's_sign": {"agree": 3, "disagree": 0}, "on_each_pair's_order": {"agree": 2, "disagree": 0, "too_close_to_tell": 1}, "mean_difference": -0.03, "mean_absolute_difference_as_percent_of_the_mean_size": 4.8, "mean_absolute_difference_in_changes_between_members_as_percent_of_their_mean_size": 10.0}, "RPBE against r²SCAN+rVV10": {"on_each_member's_sign": {"agree": 1, "disagree": 2}, "on_each_pair's_order": {"agree": 3, "disagree": 0}, "mean_difference": 0.777, "mean_absolute_difference_as_percent_of_the_mean_size": 123.3, "mean_absolute_difference_in_changes_between_members_as_percent_of_their_mean_size": 62.0}}}, {"quantity": "the energy for the atom to leave with its ligands, in eV", "methods_and_checks": ["A model of a step in thermal atomic layer etching. Materials and reagents are varied systematically, so this pair needn't be a known or workable etch. Each value is the energy of its equation's right side less the left, so a large positive one is a very unfavourable step. What isn't in square brackets is a gas. Each gas is the one written molecule, though some would condense or form dimers, as those of Al and Ga do strongly. Plane-wave PAW DFT, with no zero-point terms. Learned potentials proposed the structures, r²SCAN+rVV10 converged them, and any other method is a single point on those. RPBE has no dispersion term, so can put a state that dispersion binds, as it does a large adsorbed molecule, far too high. This sort missed our check against the temperatures at which chlorosilanes and TiCl₄ begin to etch fluoride powders, which tests only an order. Over 17 cases, the energy of an atom's whole removal from one flat face in r²SCAN+rVV10 put 28 of 38 like pairs (74%) in the measured order, where the mark was 75% and chance gives 50%. Those cases rest on seven slabs, and no other ligand or sort of surface was tested. With two or more ligands on the atom, one search alone can miss a far lower form. "], "members": [{"member": "ZnF₂(101)", "note": "[Zn with 1 acac] → [vacancy] + ZnF(acac).", "r²SCAN+rVV10": 3.69, "HSE06-D3(BJ)": 3.41, "rev-vdW-DF2": 2.99, "RPBE": 1.5, "ωB97M-V": 3.53}, {"member": "ZnF₂(110)", "note": "[Zn with 1 acac] → [vacancy] + ZnF(acac). In r²SCAN+rVV10 the vacancy can heal by 0.7 eV.", "r²SCAN+rVV10": 3.93, "HSE06-D3(BJ)": 3.46, "rev-vdW-DF2": 2.96, "RPBE": 1.07, "ωB97M-V": 3.75}, {"member": "ZnF₂(110) with one added ZnF₂ unit", "note": "[Zn with 1 acac] → [vacancy] + ZnF(acac).", "r²SCAN+rVV10": 2.95, "HSE06-D3(BJ)": 2.56, "rev-vdW-DF2": 2.25, "RPBE": 0.78, "ωB97M-V": 2.8}], "agreement": {"margin": 0.03, "all methods but RPBE": {"on_each_member's_sign": {"agree": 3, "disagree": 0}, "on_each_pair's_order": {"agree": 2, "disagree": 0, "too_close_to_tell": 1}}, "all methods": {"on_each_member's_sign": {"agree": 3, "disagree": 0}, "on_each_pair's_order": {"agree": 2, "disagree": 1}}, "HSE06-D3(BJ) against r²SCAN+rVV10": {"on_each_member's_sign": {"agree": 3, "disagree": 0}, "on_each_pair's_order": {"agree": 3, "disagree": 0}, "mean_difference": -0.38, "mean_absolute_difference_as_percent_of_the_mean_size": 10.8, "mean_absolute_difference_in_changes_between_members_as_percent_of_their_mean_size": 19.4}, "rev-vdW-DF2 against r²SCAN+rVV10": {"on_each_member's_sign": {"agree": 3, "disagree": 0}, "on_each_pair's_order": {"agree": 2, "disagree": 0, "too_close_to_tell": 1}, "mean_difference": -0.79, "mean_absolute_difference_as_percent_of_the_mean_size": 22.4, "mean_absolute_difference_in_changes_between_members_as_percent_of_their_mean_size": 27.6}, "ωB97M-V against r²SCAN+rVV10": {"on_each_member's_sign": {"agree": 3, "disagree": 0}, "on_each_pair's_order": {"agree": 3, "disagree": 0}, "mean_difference": -0.163, "mean_absolute_difference_as_percent_of_the_mean_size": 4.6, "mean_absolute_difference_in_changes_between_members_as_percent_of_their_mean_size": 3.1}, "RPBE against r²SCAN+rVV10": {"on_each_member's_sign": {"agree": 3, "disagree": 0}, "on_each_pair's_order": {"agree": 2, "disagree": 1}, "mean_difference": -2.41, "mean_absolute_difference_as_percent_of_the_mean_size": 68.3, "mean_absolute_difference_in_changes_between_members_as_percent_of_their_mean_size": 70.4}}}, {"quantity": "the energy of the whole removal from this site, in eV", "methods_and_checks": ["A model of a step in thermal atomic layer etching. Materials and reagents are varied systematically, so this pair needn't be a known or workable etch. Each value is the energy of its equation's right side less the left, so a large positive one is a very unfavourable step. What isn't in square brackets is a gas. Each gas is the one written molecule, though some would condense or form dimers, as those of Al and Ga do strongly. Plane-wave PAW DFT, with no zero-point terms. Learned potentials proposed the structures, r²SCAN+rVV10 converged them, and any other method is a single point on those. RPBE has no dispersion term, so can put a state that dispersion binds, as it does a large adsorbed molecule, far too high. This sort missed our check against the temperatures at which chlorosilanes and TiCl₄ begin to etch fluoride powders, which tests only an order. Over 17 cases, the energy of an atom's whole removal from one flat face in r²SCAN+rVV10 put 28 of 38 like pairs (74%) in the measured order, where the mark was 75% and chance gives 50%. Those cases rest on seven slabs, and no other ligand or sort of surface was tested. With two or more ligands on the atom, one search alone can miss a far lower form. "], "members": [{"member": "ZnF₂(101)", "note": "[surface] + Hacac → [vacancy] + ZnF(acac) + HF.", "r²SCAN+rVV10": 3.18, "HSE06-D3(BJ)": 2.93, "rev-vdW-DF2": 2.61, "RPBE": 1.79, "ωB97M-V": 3.02}, {"member": "ZnF₂(110)", "note": "[surface] + Hacac → [vacancy] + ZnF(acac) + HF. In r²SCAN+rVV10 the vacancy can heal by 0.7 eV.", "r²SCAN+rVV10": 3.48, "HSE06-D3(BJ)": 3.03, "rev-vdW-DF2": 2.71, "RPBE": 1.56, "ωB97M-V": 3.27}, {"member": "ZnF₂(110) with one added ZnF₂ unit", "note": "[surface] + Hacac → [vacancy] + ZnF(acac) + HF.", "r²SCAN+rVV10": 2.02, "HSE06-D3(BJ)": 1.6, "rev-vdW-DF2": 1.4, "RPBE": 0.45, "ωB97M-V": 1.82}], "agreement": {"margin": 0.03, "all methods but RPBE": {"on_each_member's_sign": {"agree": 3, "disagree": 0}, "on_each_pair's_order": {"agree": 3, "disagree": 0}}, "all methods": {"on_each_member's_sign": {"agree": 3, "disagree": 0}, "on_each_pair's_order": {"agree": 2, "disagree": 1}}, "HSE06-D3(BJ) against r²SCAN+rVV10": {"on_each_member's_sign": {"agree": 3, "disagree": 0}, "on_each_pair's_order": {"agree": 3, "disagree": 0}, "mean_difference": -0.373, "mean_absolute_difference_as_percent_of_the_mean_size": 12.9, "mean_absolute_difference_in_changes_between_members_as_percent_of_their_mean_size": 13.7}, "rev-vdW-DF2 against r²SCAN+rVV10": {"on_each_member's_sign": {"agree": 3, "disagree": 0}, "on_each_pair's_order": {"agree": 3, "disagree": 0}, "mean_difference": -0.653, "mean_absolute_difference_as_percent_of_the_mean_size": 22.6, "mean_absolute_difference_in_changes_between_members_as_percent_of_their_mean_size": 13.7}, "ωB97M-V against r²SCAN+rVV10": {"on_each_member's_sign": {"agree": 3, "disagree": 0}, "on_each_pair's_order": {"agree": 3, "disagree": 0}, "mean_difference": -0.19, "mean_absolute_difference_as_percent_of_the_mean_size": 6.6, "mean_absolute_difference_in_changes_between_members_as_percent_of_their_mean_size": 3.4}, "RPBE against r²SCAN+rVV10": {"on_each_member's_sign": {"agree": 3, "disagree": 0}, "on_each_pair's_order": {"agree": 2, "disagree": 1}, "mean_difference": -1.63, "mean_absolute_difference_as_percent_of_the_mean_size": 56.2, "mean_absolute_difference_in_changes_between_members_as_percent_of_their_mean_size": 36.3}}}, {"quantity": "the energy to take up the last ligand from another reagent, in eV", "methods_and_checks": ["A model of a step in thermal atomic layer etching. Materials and reagents are varied systematically, so this pair needn't be a known or workable etch. Each value is the energy of its equation's right side less the left, so a large positive one is a very unfavourable step. What isn't in square brackets is a gas. Each gas is the one written molecule, though some would condense or form dimers, as those of Al and Ga do strongly. Plane-wave PAW DFT, with no zero-point terms. Learned potentials proposed the structures, r²SCAN+rVV10 converged them, and any other method is a single point on those. RPBE has no dispersion term, so can put a state that dispersion binds, as it does a large adsorbed molecule, far too high. This sort missed our check against the temperatures at which chlorosilanes and TiCl₄ begin to etch fluoride powders, which tests only an order. Over 17 cases, the energy of an atom's whole removal from one flat face in r²SCAN+rVV10 put 28 of 38 like pairs (74%) in the measured order, where the mark was 75% and chance gives 50%. Those cases rest on seven slabs, and no other ligand or sort of surface was tested. With two or more ligands on the atom, one search alone can miss a far lower form. "], "members": [{"member": "ZnF₂(101)", "note": "[surface] + Sn(acac)₂ → [Zn with 1 acac] + SnF(acac).", "r²SCAN+rVV10": -0.74, "HSE06-D3(BJ)": -0.71, "rev-vdW-DF2": -0.64, "RPBE": -0.28, "ωB97M-V": -0.66}, {"member": "ZnF₂(110)", "note": "[surface] + Sn(acac)₂ → [Zn with 1 acac] + SnF(acac).", "r²SCAN+rVV10": -0.67, "HSE06-D3(BJ)": -0.66, "rev-vdW-DF2": -0.51, "RPBE": -0.08, "ωB97M-V": -0.63}, {"member": "ZnF₂(110) with one added ZnF₂ unit", "note": "[surface] + Sn(acac)₂ → [Zn with 1 acac] + SnF(acac).", "r²SCAN+rVV10": -1.16, "HSE06-D3(BJ)": -1.19, "rev-vdW-DF2": -1.11, "RPBE": -0.89, "ωB97M-V": -1.13}], "agreement": {"margin": 0.03, "all methods but RPBE": {"on_each_member's_sign": {"agree": 3, "disagree": 0}, "on_each_pair's_order": {"agree": 2, "disagree": 0, "too_close_to_tell": 1}}, "all methods": {"on_each_member's_sign": {"agree": 3, "disagree": 0}, "on_each_pair's_order": {"agree": 2, "disagree": 0, "too_close_to_tell": 1}}, "HSE06-D3(BJ) against r²SCAN+rVV10": {"on_each_member's_sign": {"agree": 3, "disagree": 0}, "on_each_pair's_order": {"agree": 3, "disagree": 0}, "mean_difference": 0.00333, "mean_absolute_difference_as_percent_of_the_mean_size": 2.7, "mean_absolute_difference_in_changes_between_members_as_percent_of_their_mean_size": 12.2}, "rev-vdW-DF2 against r²SCAN+rVV10": {"on_each_member's_sign": {"agree": 3, "disagree": 0}, "on_each_pair's_order": {"agree": 3, "disagree": 0}, "mean_difference": 0.103, "mean_absolute_difference_as_percent_of_the_mean_size": 12.1, "mean_absolute_difference_in_changes_between_members_as_percent_of_their_mean_size": 22.4}, "ωB97M-V against r²SCAN+rVV10": {"on_each_member's_sign": {"agree": 3, "disagree": 0}, "on_each_pair's_order": {"agree": 2, "disagree": 0, "too_close_to_tell": 1}, "mean_difference": 0.05, "mean_absolute_difference_as_percent_of_the_mean_size": 5.8, "mean_absolute_difference_in_changes_between_members_as_percent_of_their_mean_size": 10.2}, "RPBE against r²SCAN+rVV10": {"on_each_member's_sign": {"agree": 3, "disagree": 0}, "on_each_pair's_order": {"agree": 3, "disagree": 0}, "mean_difference": 0.44, "mean_absolute_difference_as_percent_of_the_mean_size": 51.4, "mean_absolute_difference_in_changes_between_members_as_percent_of_their_mean_size": 65.3}}}, {"quantity": "the energy of the whole removal from this site by that reagent, in eV", "methods_and_checks": ["A model of a step in thermal atomic layer etching. Materials and reagents are varied systematically, so this pair needn't be a known or workable etch. Each value is the energy of its equation's right side less the left, so a large positive one is a very unfavourable step. What isn't in square brackets is a gas. Each gas is the one written molecule, though some would condense or form dimers, as those of Al and Ga do strongly. Plane-wave PAW DFT, with no zero-point terms. Learned potentials proposed the structures, r²SCAN+rVV10 converged them, and any other method is a single point on those. RPBE has no dispersion term, so can put a state that dispersion binds, as it does a large adsorbed molecule, far too high. This sort missed our check against the temperatures at which chlorosilanes and TiCl₄ begin to etch fluoride powders, which tests only an order. Over 17 cases, the energy of an atom's whole removal from one flat face in r²SCAN+rVV10 put 28 of 38 like pairs (74%) in the measured order, where the mark was 75% and chance gives 50%. Those cases rest on seven slabs, and no other ligand or sort of surface was tested. With two or more ligands on the atom, one search alone can miss a far lower form. "], "members": [{"member": "ZnF₂(101)", "note": "[surface] + Sn(acac)₂ → [vacancy] + ZnF(acac) + SnF(acac).", "r²SCAN+rVV10": 2.95, "HSE06-D3(BJ)": 2.7, "rev-vdW-DF2": 2.35, "RPBE": 1.22, "ωB97M-V": 2.87}, {"member": "ZnF₂(110)", "note": "[surface] + Sn(acac)₂ → [vacancy] + ZnF(acac) + SnF(acac). In r²SCAN+rVV10 the vacancy can heal by 0.7 eV.", "r²SCAN+rVV10": 3.26, "HSE06-D3(BJ)": 2.8, "rev-vdW-DF2": 2.45, "RPBE": 0.99, "ωB97M-V": 3.12}, {"member": "ZnF₂(110) with one added ZnF₂ unit", "note": "[surface] + Sn(acac)₂ → [vacancy] + ZnF(acac) + SnF(acac).", "r²SCAN+rVV10": 1.79, "HSE06-D3(BJ)": 1.37, "rev-vdW-DF2": 1.14, "RPBE": -0.11, "ωB97M-V": 1.67}], "agreement": {"margin": 0.03, "all methods but RPBE": {"on_each_member's_sign": {"agree": 3, "disagree": 0}, "on_each_pair's_order": {"agree": 3, "disagree": 0}}, "all methods": {"on_each_member's_sign": {"agree": 2, "disagree": 1}, "on_each_pair's_order": {"agree": 2, "disagree": 1}}, "HSE06-D3(BJ) against r²SCAN+rVV10": {"on_each_member's_sign": {"agree": 3, "disagree": 0}, "on_each_pair's_order": {"agree": 3, "disagree": 0}, "mean_difference": -0.377, "mean_absolute_difference_as_percent_of_the_mean_size": 14.1, "mean_absolute_difference_in_changes_between_members_as_percent_of_their_mean_size": 14.3}, "rev-vdW-DF2 against r²SCAN+rVV10": {"on_each_member's_sign": {"agree": 3, "disagree": 0}, "on_each_pair's_order": {"agree": 3, "disagree": 0}, "mean_difference": -0.687, "mean_absolute_difference_as_percent_of_the_mean_size": 25.7, "mean_absolute_difference_in_changes_between_members_as_percent_of_their_mean_size": 14.3}, "ωB97M-V against r²SCAN+rVV10": {"on_each_member's_sign": {"agree": 3, "disagree": 0}, "on_each_pair's_order": {"agree": 3, "disagree": 0}, "mean_difference": -0.113, "mean_absolute_difference_as_percent_of_the_mean_size": 4.2, "mean_absolute_difference_in_changes_between_members_as_percent_of_their_mean_size": 4.1}, "RPBE against r²SCAN+rVV10": {"on_each_member's_sign": {"agree": 2, "disagree": 1}, "on_each_pair's_order": {"agree": 2, "disagree": 1}, "mean_difference": -1.97, "mean_absolute_difference_as_percent_of_the_mean_size": 73.8, "mean_absolute_difference_in_changes_between_members_as_percent_of_their_mean_size": 36.7}}}]}